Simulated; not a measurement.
{"formula": "GaP", "space_group": "F-43m", "property": "the electronic and static permittivities, Born charges and optical vibrations at Γ", "method": {"name": "the dielectric response, starting from the crystal as relaxed in r²SCAN", "program": "our DFT code", "run_in": "r²SCAN", "as_run": ["Our DFT code calculated the response to a field and the vibrations at Γ by perturbation theory in r²SCAN, for the relaxed crystal. The k-mesh may be coarse for the vibrations. It wasn't refined further, since a small error in their forces would change the static permittivity by under 4%."], "by_quantity": ["birefringence: r²SCAN, of the electrons alone, at long wavelengths; in size", "refractive index: r²SCAN, of the electrons alone, at long wavelengths"], "in_general": "Perturbation theory gives the electronic permittivity and, except in most magnets, the Born charges. Where it can't take the ground state's functional, another stands in. Harmonic vibrations give the ions' part. Against measurements, r²SCAN's electronic permittivity was typically 5% off (HSE06's 2%), at worst 31% high or 66% low, and the top frequency 3%. Across 120 crystals, r²SCAN's static permittivity was typically 4% off below 20, and 21% above. Our DFT code gives the electrons' response and force constants. A repeat uses VASP. Our own scripts take slopes where runs give only forces or Berry phases, impose symmetry and sum rules, find the modes, and apply Gonze and Lee's formulas."}, "notes": ["Our DFT code calculated the response to a field and the vibrations at Γ by perturbation theory in r²SCAN, for the relaxed crystal. The k-mesh may be coarse for the vibrations. It wasn't refined further, since a small error in their forces would change the static permittivity by under 4%."], "structure": {"cell": {"a": 5.451}, "sites": [["Ga", "4a", 0, 0, 0], ["P", "4c", 0.25, 0.25, 0.25]], "relaxed_in": "r²SCAN", "starting_structure": "a measured one from the Crystallography Open Database"}, "values": {"electronic_permittivity": 9.36, "static_permittivity": 11.4, "refractive_index": 3.06, "birefringence": 0, "lowest_optical_vibration_at_Γ_in_cm⁻¹": 360, "highest_vibration_at_Γ_without_the_longitudinal_shift_in_cm⁻¹": 360, "highest_vibration_at_Γ_with_the_longitudinal_shift_in_cm⁻¹": 397}, "notes_on_the_results": {"notes": ["Electronic permittivity ε∞, with the ions held: 9.36. Well below the gap and above the vibrations, the mean gives a refractive index of 3.060.", "Born charges in e, as means over directions: Ga +2.15, P −2.15.", "Static permittivity, with the ions free and the cell held: 11.4. The ions' part comes from the vibration at 360 cm⁻¹, whose kinetic energy is 69% P and 31% Ga.", "Optical vibrations at Γ, without the longitudinal shift, in cm⁻¹: 360* (×3). Those marked * are infrared-active. With the field that a long polar wave brings, the highest frequency in any direction is 397 cm⁻¹."]}, "run_times": {"this_calculation": ["Our DFT code, r²SCAN DFPT Γ-point phonons, permittivity and Born charges with their ground state (2 atoms, 7×7×7 k-mesh, 8×8×8 k-mesh for the field's response in a reduced basis): 32 s on 4 vCPUs (Intel Xeon)."]}}